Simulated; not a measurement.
{"formula": "FeSb2S4", "space_group": "Pnma", "property": "sound speeds, the Debye temperature, and rough estimates of the thermal conductivity", "method": {"name": "Christoffel's equation for sound, starting from the crystal as relaxed in BLYP", "program": "dft", "run_in": "BLYP", "by_quantity": ["Debye temperature, longitudinal speed of sound, transverse speed of sound: BLYP, from the elastic constants"], "in_general": "The elastic constants, from strained cells in the ground state's own method, give the speeds and the Debye temperature. Cahill's model gives the conductivity of a glass, and Slack's formula a rough one for the crystal, with no scattering calculated and the anharmonicity guessed from Poisson's ratio. In our test on 51 measured crystals, with r²SCAN's elastic constants, Slack's was typically off by a factor of 2.6, either way. The ground state's own program gives the stresses. Our own scripts fit the elastic constants to them, and apply the published formulas.", "caveats": ["The ground state's runs didn't search the filling of the open d or f shell, so a state of lower energy, perhaps with a gap, may have been missed."]}, "caution": "Some of these results are doubtful; see the notes after them.", "values": {"longitudinal_sound_speed_of_a_polycrystal_in_km/s": 2.27, "shear_sound_speed_of_a_polycrystal_in_km/s": 1.4, "Debye_mean_of_the_sound_speeds_in_km/s": 1.38, "highest_sound_speed_in_any_direction_in_km/s": 3.87, "lowest_sound_speed_in_any_direction_in_km/s": 0.73, "acoustic_impedance_of_a_polycrystal_in_MRayl": 5.8, "Debye_temperature_from_the_elastic_constants_in_K": 121, "least_lattice_thermal_conductivity_at_300_K_by_Cahill's_model_in_W/(m_K)": 0.24, "lattice_thermal_conductivity_at_300_K_by_Slack's_formula_in_W/(m_K)": null}, "structure": {"cell": {"a": 12.44, "b": 3.98, "c": 22.373}, "sites": [["Fe", "4c", 0.005, 0.25, 0.2186], ["Sb", "4c", 0.2547, 0.25, 0.7278], ["Sb", "4c", 0.3942, 0.25, 0.5454], ["S", "4c", 0.0548, -0.25, 0.2674], ["S", "4c", 0.1835, -0.25, 0.7934], ["S", "4c", 0.0935, 0.25, -0.0441], ["S", "4c", 0.39, -0.25, 0.6342]], "relaxed_in": "BLYP", "starting_structure": "a measured one from the Crystallography Open Database"}, "notes_on_the_results": {"notes": ["Sound, from the elastic constants by the DFT code's BLYP: in a polycrystal 2.27 km/s lengthwise and 1.40 in shear, from a bulk modulus of 6.5 GPa, a shear modulus of 5.0 GPa and a density of 2.56 g/cm³. Its acoustic impedance is 5.8 MRayl.", "The three waves' speeds in km/s are 2.23, 1.82 and 0.73 along a; 3.87, 1.82 and 1.70 along b; 1.70, 1.47 and 0.73 along c. Over all directions they range from 0.73 to 3.87.", "Debye temperature: 121 K, from a mean speed of 1.38 km/s, which is over the single crystal's directions and weights the slowest waves most.", "Cahill's model gives 0.24 W/(m K) at 300 K for the conductivity that its lattice would have as a glass, which is roughly the least that it could have.", "In BLYP it is a metal, whose electrons carry and scatter heat, so Slack's estimate is left out.", "A strain moves atoms by up to 0.27 Å, so a constant may depend on the strain's size."]}, "run_times": {"this_calculation": ["BLYP relaxation in a fixed cell for the elastic constants, 19 runs (56 atoms, 48 k-points, spin-polarised): from 14 min (12 steps) to 2.0 h (22 steps) on 32 vCPUs, summing to 16 h.", "BLYP relaxation in a fixed cell for the elastic constants, with its SCF unconverged, 4 runs (56 atoms, 48 k-points, spin-polarised): from 9.3 min to 32 min (1 step) on 32 vCPUs, summing to 95 min.", "BLYP single point for the elastic constants (56 atoms, 48 k-points, spin-polarised): 3.7 min on 32 vCPUs (AMD EPYC).", "Together these used 561 vCPU-hours."]}}